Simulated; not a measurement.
{"formula": "La3GaBr3", "space_group": "Pm-3m", "property": "electric field gradients and quadrupole couplings", "method": {"name": "r²SCAN+rVV10", "program": "dft", "known_error": "In our tests on 74 crystals, 83 quadrupole couplings of various elements lay typically 10% from the measured ones, and within 25% four times in five, though small ones can be far off."}, "notes": ["The gradients are for atoms at rest. Vzz is the tensor's principal value of largest size. A coupling is the size of eQVzz/h, for the isotope's tabulated quadrupole moment Q (Stone, IAEA, INDC(NDS)-0833, 2021)."], "caution": "Some of these results are doubtful; see the notes after them.", "values": {"sites": {"La": {"Vzz_1e21_V_per_m2": -17.6, "asymmetry": 0.0, "isotope": "139La", "quadrupole_coupling_size_MHz": 87.6, "highest_NQR_line_MHz": 18.8}, "Ga": {"Vzz_1e21_V_per_m2": 0.0}, "Br": {"Vzz_1e21_V_per_m2": -5.84, "asymmetry": 0.0, "Vzz_axis": "along ⟨100⟩", "isotope": "79Br", "quadrupole_coupling_size_MHz": 43.6, "highest_NQR_line_MHz": 21.8}}}, "structure": {"cell": {"a": 6.107}, "sites": [["La", "3c", 0, 0.5, 0.5], ["Ga", "1b", 0.5, 0.5, 0.5], ["Br", "3d", 0.5, 0, 0]], "relaxed_in": "r²SCAN+rVV10", "starting_structure": "a measured one from the Crystallography Open Database"}, "ground_state": {"method": "r²SCAN+rVV10", "program": "dft", "energy_above_hull_meV_per_atom": 0, "magnetic_order": "none"}, "notes_on_the_results": {"notes": ["Among the atoms of Br, Vzz lies along 3 different directions.", "By Löwdin's projections, Br's p orbital along the axis of Vzz holds 1.85 electrons, and the two across it 1.72 each on average. These counts move charge from anions to cations, so they compare only between sites with like neighbours, and to about 0.03 electron. In our tests an imbalance of under 0.2 electron followed the gradient poorly.", "At La, a coarser mesh of k-points may change the gradient by up to a quarter, or by 0.04 × 10²¹ V/m² where it is small."]}, "run_times": {"this_property": ["r²SCAN+rVV10 single point with electric field gradients (7 atoms, 2,048 k-points): 8 s on 16 vCPUs (AMD EPYC).", "r²SCAN+rVV10 single point with electric field gradients (7 atoms, 864 k-points): 11 s on 4 vCPUs (AMD EPYC).", "r²SCAN+rVV10 single point (7 atoms, 500 k-points): 11 s on 4 vCPUs (AMD EPYC).", "Together these used 3.6 vCPU-minutes."]}}